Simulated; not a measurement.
{"formula": "Na2BaCrO4", "space_group": "I-42m", "property": "relaxed structure and formation energy", "method": {"name": "r²SCAN+U (U = 1 eV on Cr)", "program": "dft", "known_error": "On oxides and halides with a U in our tests, it missed measured formation enthalpies by 0.03 eV per atom and volumes by 1% on average. Its competing phases and elements may have used any of our builds. Put on one zero, their energies agreed within 0.13 meV per atom in nine of ten, but about one magnetic run in fifty ended in another state."}, "notes": ["A learned potential took the relaxation's first steps, and DFT finished it. No distortion of lower symmetry was looked for, except any that an order of spins or orbitals brings, so the crystal may be unstable against one.", "The hull is built from a list of measured and predicted phases of these elements, in the same method. Most of those were relaxed by a learned potential and then loosely by DFT, which in a few left the potential's cell as it was.", "The energies of the metals with a U, and of O₂, F₂ and Cl₂, each have a shift that is fitted to measured formation enthalpies.", "The formation energy is relative to bcc Na, bcc Ba, Cr's fitted energy and O₂'s fitted energy.", "Our list of phases has no other structure of this formula, so none was compared.", "Its gap is called direct or indirect in the zone of the magnetic cell, which is twice as large as the crystal's primitive cell and folds its bands.", "In our tests on oxides, the gap in r²SCAN with a U missed measured ones by 0.5 eV on average, and was about as often too wide as too narrow.", "r²SCAN+U can choose the wrong magnetic order, or give one to a crystal that really has none."], "caution": "Some of these results are doubtful; see the notes after them.", "values": {"formation_energy_eV_per_atom": -2.263, "energy_above_hull_meV_per_atom": 19, "band_gap_eV": 2.34, "gap_is_direct": false, "least_direct_gap_eV": 2.44, "density_g_per_cm3": 4.2, "volume_Å3_per_atom": 14.8, "magnetic_order": "antiferromagnetic", "kind_of_order_is_decided_in_this_method": true, "net_moment_μB_per_formula_unit": 0.0, "dimensions_of_bonding": 3, "is_polar": false, "nearest_neighbours_Å": {"Cr–O": 1.78, "Na–O": 2.26, "Ba–O": 2.81}, "neighbours": {"Na": "4 O at 2.26 Å [NaO₄, with angles of 96 and 141°]", "Ba": "8 O (4 at 2.81 and 4 at 2.91 Å) [BaO₈ triangular dodecahedron]", "Cr": "4 O at 1.78 Å [CrO₄ tetrahedron]", "O": "1 Cr at 1.78 Å, 2 Na at 2.26 Å and 2 Ba at 2.81 and 2.91 Å"}, "shortest_distances_of_other_pairs_Å": {"Na–Ba": 3.39, "Na–Cr": 3.39, "Na–Na": 3.51, "Ba–Cr": 3.51}, "lowest_mixture_of_other_formulas": [{"formula": "Na4CrO4", "space_group": "P-1", "share_of_atoms": 0.562, "formation_energy_eV_per_atom": -1.9, "structure_is_from": "the Materials Project"}, {"formula": "Ba2CrO4", "space_group": "Pnma", "share_of_atoms": 0.438, "formation_energy_eV_per_atom": -2.773, "structure_is_from": "the Materials Project"}], "energy_above_that_mixture_meV_per_atom": 19}, "structure": {"cell": {"a": 5.805, "c": 7.026}, "sites": [["Na", "4d", 0, 0.5, 0.25], ["Ba", "2a", 0, 0, 0], ["Cr", "2b", 0, 0, 0.5], ["O", "8i", 0.1797, 0.1797, 0.3577]], "relaxed_in": "r²SCAN+U (U = 1 eV on Cr)", "before_relaxation": {"source": "a calculated one from the Alexandria database", "space_group": "I-42m", "cell": {"a": 5.879, "c": 7.175}, "sites": [["Na", "4d", 0, 0.5, 0.25], ["Ba", "2a", 0, 0, 0], ["Cr", "2b", 0, 0, 0.5], ["O", "8i", 0.1808, 0.1808, 0.3582]]}}, "notes_on_the_results": {"notes": ["Through its 4 O, Na shares edges with 4 Ba, and corners with 4 Na (Na–O–Na 130°) and 4 Cr. Through its 8 O, Ba shares edges with 8 Na and 2 Cr, and corners with 8 Ba and 4 Cr. Through its 4 O, Cr shares edges with 2 Ba, and corners with 8 Na and 4 Ba.", "Occupations of the d shells' natural orbitals, out of 1 for each spin, with U = 1 eV on Cr: Cr, majority 0.97 × 2, 0.36 × 3 and minority 0.30, 0.29 × 2, 0.20, 0.19.", "The electrons with a U may settle in several states, and this is the lowest that a search found in this cell."]}, "run_times": {"relaxation_and_ground_state": ["The learned potential PET-OMat, first guess at the structure, which DFT may not use (8 atoms): 6 s on 4 vCPUs (AMD EPYC).", "r²SCAN+U single point, 15 runs: from 7 s (8 atoms, 75 k-points, light settings) to 35 s (16 atoms, 192 k-points, spin-polarised) on 4 vCPUs (Intel Xeon), summing to 3.9 min.", "r²SCAN+U search for the lowest filling of the orbitals, 2 runs (spin-polarised, light settings): 9 s (8 atoms, 3×3×3 k-mesh) and 9 s (16 atoms, 18 k-points) on 4 vCPUs (Intel Xeon).", "r²SCAN+U relaxation (8 atoms, 72 k-points, spin-polarised, 5 steps): 18 s on 4 vCPUs (Intel Xeon).", "r²SCAN+U single point with band energies, 2 runs (16 atoms, 192 k-points, spin-polarised): 22 s (bands at 48 k-points) and 28 s (bands at 27 k-points) on 16 vCPUs (Intel Xeon).", "Together these used 32 vCPU-minutes."]}}